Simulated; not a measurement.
{"reaction": "Hf(OiPr)4 → Hf(OH)(OiPr)3 + propene", "what": "Loss of an alkene from OiPr in tetraisopropoxohafnium, in the gas", "ligands": {"OiPr": "isopropoxo", "OH": "hydroxo"}, "about": "Each species is calculated as one uncharged molecule in vacuum, in its lowest form found, whatever its form in a real solid, liquid or vapour. Molecules are chosen to fill series, and some have never been made.", "series": ["Loss of an alkene from OiPr in M(OiPr)4, in the gas", "Loss of an alkene from X in HfX4, in the gas", "Loss of an alkene from OiPr in Hf(OiPr)3Z, in the gas", "Loss of an alkene from OiPr in Hf(OiPr)Z3, in the gas"], "method": {"program": "The DFT code, in Gaussian basis sets, with all electrons and scalar relativity (X2C).", "structures": "Shapes, conformers and spins were searched with the learned potential OrbMol-v2. The lowest few of each spin were then relaxed in PBE0-D3(BJ), which also gave the harmonic vibrations. That used x2c-TZVPPall on C and H, and the energies' basis on other atoms.", "energies": "Single points on those structures, each with a search for lower electronic states, in x2c-TZVPPall (quadruple zeta from K on) with added diffuse functions, and with no counterpoise correction. Open shells are unrestricted, and so is a singlet where that lowers it. Each species has the spin that is lowest in ωB97M-V, which is the main method. ωB97M(2) is a double hybrid.", "thermal_terms": "An ideal gas at 1 bar, of rigid rotors with PBE0-D3(BJ)'s unscaled harmonic vibrations. The entropy of modes under about 100 cm⁻¹ is damped by Grimme's formula. Only one conformer counts, so entropies and free energies of floppy molecules are rough. All the methods share these terms, and the spin–orbit shift.", "charges_and_bond_orders": "Intrinsic charges and spin populations come from the DFT code's own form of intrinsic atomic orbitals, and bond orders are Wiberg–Mayer indices in similar orbitals.", "spin_orbit_coupling": "Its shift is that of self-consistent two-component PBE0, in a triple-zeta basis with spin–orbit core potentials on heavy atoms. A light degenerate radical has its first-order lowering instead, and a free F, Cl or Br atom has its hydride's shift plus that lowering (an atom's from the DFT code's built-in PBE atom)."}, "check_against_measurements": "This kind of step is unchecked, as the check had no such case. On 16 measured enthalpies of reductive elimination (of H2, CH4, SiH4 or a halogen, mostly from groups 13 and 14), ωB97M-V is off by a mean of 11 kJ/mol (3.7%), and passes the marks that were set beforehand.", "check_of_the_search": "Of 139 random reactions that were searched again, with 2.5 times the effort and other random starts, 0 of 263 species and 2 of 32 saddles came out over 4 kJ/mol lower. The largest fall in a barrier was 41 kJ/mol (13%). The reaction enthalpies moved by a mean of 0.1 kJ/mol (0.04%). That leaves out 1 whose repeat hadn't ended.", "products_less_reactants": {"enthalpy_at_298_K_kJ_per_mol": {"ωB97M-V": 66.9, "PBE0-D3(BJ)": 76.8, "r²SCAN-D4": 71.7, "ωB97M(2)": 71.7}, "agreement": "The 4 values agree on its sign. They span 10 kJ/mol, or 15% of ωB97M-V's.", "its_parts_kJ_per_mol": {"ωB97M-V electronic energy": 79.3, "spin–orbit shift": 0.0, "PBE0-D3(BJ) zero-point energy": -15.7, "heating to 298 K": 3.4}, "PBE0-D3(BJ)_entropy_at_298_K_J_per_mol_K": 193, "ωB97M-V_Gibbs_energy_at_1_bar_kJ_per_mol": {"298 K": 9, "500 K": -32, "700 K": -74}, "D3(BJ)_dispersion's_part_of_PBE0's_value_kJ_per_mol": 10.1}, "barrier": {"path": "One step, in the reactant's spin, in which a hydrogen moves from the alkyl group's second carbon to the ligand's donor atom, whose bond to that group breaks. No other mechanism was searched, and one may be faster.", "search": "It's the lowest found in 48 tries with the learned potential OrbMol-v2, refined in PBE0-D3(BJ). Only the potential's own saddle, which lies close by, was followed downhill to both sides.", "check_against_measurements": "This kind of step is unchecked, as the check had no such case. A check on 9 measured activation energies (of β-hydride elimination from alkyls of B, Al and Ga, and of the decay of SiH4, Si2H6 and GeH4) missed its marks, as only 5 gave a saddle in PBE0. With ωB97M-V added for such saddles, 9 of the same cases give one, and ωB97M-V is off by a mean of 10 kJ/mol (6.3%), and most on Si2H6, whose saddle lies under its products. Its changes between like molecules are 83% off, and too few are clear for a verdict.", "from_the_separate_reactants_to_the_saddle_without_tunnelling": {"enthalpy_at_298_K_kJ_per_mol": {"ωB97M-V": 267.3, "PBE0-D3(BJ)": 261.9, "r²SCAN-D4": 244.4, "ωB97M(2)": 266.7}, "agreement": "The 4 values agree on its sign. They span 23 kJ/mol, or 9% of ωB97M-V's.", "its_parts_kJ_per_mol": {"ωB97M-V electronic energy": 288.1, "spin–orbit shift": -0.2, "PBE0-D3(BJ) zero-point energy": -21.0, "heating to 298 K": 0.3}, "PBE0-D3(BJ)_entropy_at_298_K_J_per_mol_K": 8, "ωB97M-V_Gibbs_energy_at_1_bar_kJ_per_mol": {"298 K": 265, "500 K": 263, "700 K": 261}, "D3(BJ)_dispersion's_part_of_PBE0's_value_kJ_per_mol": -1.3}, "saddle_in_PBE0-D3(BJ)": {"imaginary_wavenumber_cm⁻¹": 1827, "breaking": [{"bond": "C–H", "length_Å": 1.315, "order": 0.44}, {"bond": "O–C", "length_Å": 2.01, "order": 0.35}], "forming": [{"bond": "O–H", "length_Å": 1.339, "order": 0.31}], "moving_hydrogen's_intrinsic_charge_e": 0.34, "centre's_intrinsic_charge_e": 1.53, "atoms_Å": "Hf 0.000 0.000 0.000; C 1.664 -1.012 -3.594; C 1.028 -1.870 -2.515; C 2.030 -2.815 -1.878; O 0.454 -1.056 -1.542; H 2.081 -1.631 -4.392; H 2.469 -0.410 -3.166; H 0.925 -0.338 -4.029; H 0.228 -2.468 -2.973; H 2.845 -2.245 -1.425; H 2.455 -3.495 -2.620; H 1.550 -3.408 -1.099; C 2.640 1.080 2.791; C 2.778 1.207 1.285; C 3.888 0.325 0.741; O 1.571 0.888 0.667; H 1.837 1.724 3.154; H 3.566 1.364 3.295; H 2.400 0.048 3.059; H 3.016 2.253 1.044; H 3.953 0.422 -0.344; H 3.686 -0.722 0.982; H 4.854 0.598 1.172; C -1.661 -1.953 3.519; C -2.383 -1.254 2.534; C -2.766 0.168 2.679; O -0.739 -1.118 1.386; H -0.760 -1.688 2.598; H -1.773 -3.029 3.575; H -1.435 -1.436 4.445; H -2.895 -1.819 1.765; H -2.056 0.702 3.310; H -2.855 0.671 1.718; H -3.743 0.193 3.177; C -3.497 2.309 -0.842; C -2.037 2.219 -1.246; C -1.879 1.849 -2.710; O -1.382 1.290 -0.435; H -3.586 2.587 0.209; H -3.986 1.343 -0.988; H -4.023 3.056 -1.440; H -1.573 3.203 -1.084; H -0.823 1.794 -2.980; H -2.362 2.587 -3.355; H -2.330 0.872 -2.901"}}, "rates": {"method": "Transition-state theory for this one path, with no tunnelling or recrossing. It's capped where the step or its reverse would outrun the collisions of hard spheres 5 Å across. It's the forward rate alone, in the high-pressure limit, so a small molecule at a reactor's pressure can be far slower, and a surface far faster. The rates aren't checked against measurements, and an error of 10 kJ/mol changes one 8-fold at 300 °C. The methods share their entropies, whose error can be tenfold too, and isn't in the spread.", "200 °C": {"log10_of_the_rate_per_s": {"ωB97M-V": -16.1, "PBE0-D3(BJ)": -15.5, "r²SCAN-D4": -13.5, "ωB97M(2)": -16.0}, "spread_across_methods_in_powers_of_ten": 2.5, "in_ωB97M-V": {"set_by": "the saddle", "ΔH_kJ_per_mol": 268, "log10_of_the_prefactor_of_exp(−ΔH/RT)_per_s": 13.5}}, "300 °C": {"log10_of_the_rate_per_s": {"ωB97M-V": -10.8, "PBE0-D3(BJ)": -10.3, "r²SCAN-D4": -8.7, "ωB97M(2)": -10.8}, "spread_across_methods_in_powers_of_ten": 2.1, "in_ωB97M-V": {"set_by": "the saddle", "ΔH_kJ_per_mol": 268, "log10_of_the_prefactor_of_exp(−ΔH/RT)_per_s": 13.7}}, "400 °C": {"log10_of_the_rate_per_s": {"ωB97M-V": -7.1, "PBE0-D3(BJ)": -6.7, "r²SCAN-D4": -5.3, "ωB97M(2)": -7.0}, "spread_across_methods_in_powers_of_ten": 1.8, "in_ωB97M-V": {"set_by": "the saddle", "ΔH_kJ_per_mol": 269, "log10_of_the_prefactor_of_exp(−ΔH/RT)_per_s": 13.8}}}, "species": [{"species": "Hf(OiPr)4", "name": "tetraisopropoxohafnium", "formula": "C12H28HfO4", "spin": "singlet", "starts_relaxed": {"by the learned potential": 52, "by DFT, until clearly higher": 2}, "in_PBE0-D3(BJ)": {"bonds_to_the_centre": [{"ligand": "OiPr", "count": 4, "distances_Å": {"Hf–O": 1.918}, "bond_order": 0.97, "relaxed_force_constant_N_per_m": 378, "ligand's_intrinsic_charge_e": -0.39}], "angles_degrees": {"O–Hf–O": [109, 110]}, "centre's_charge_e": {"intrinsic": 1.54, "Bader": 2.68}, "dipole_moment_D": 0.28, "highest_filled_level_eV": -7.36, "orbital_gap_eV": 7.09, "zero_point_energy_kJ_per_mol": 1026.5, "entropy_at_298_K_J_per_mol_K": 736, "strongest_harmonic_infrared_bands_[cm⁻¹,km/mol]": [[1052, 486], [1211, 1738], [2994, 204], [3124, 144], [3129, 311]], "atoms_Å": "Hf 0.000 0.000 0.000; C 1.742 -1.282 -3.388; C 1.019 -2.096 -2.332; C 1.944 -3.081 -1.641; O 0.440 -1.246 -1.390; H 2.159 -1.929 -4.163; H 2.560 -0.719 -2.931; H 1.058 -0.574 -3.859; H 0.211 -2.660 -2.819; H 2.763 -2.546 -1.154; H 2.371 -3.786 -2.357; H 1.401 -3.645 -0.882; C 2.559 0.912 2.973; C 2.804 0.910 1.475; C 3.842 -0.120 1.071; O 1.608 0.671 0.799; H 1.803 1.653 3.234; H 3.476 1.146 3.518; H 2.205 -0.070 3.296; H 3.165 1.905 1.180; H 3.988 -0.110 -0.010; H 3.511 -1.120 1.363; H 4.801 0.080 1.552; C -0.866 -1.655 3.584; C -1.784 -1.389 2.406; C -2.887 -0.408 2.755; O -1.044 -0.907 1.327; H -0.399 -0.723 3.913; H -0.077 -2.354 3.302; H -1.420 -2.079 4.423; H -2.245 -2.339 2.101; H -2.455 0.544 3.074; H -3.522 -0.222 1.888; H -3.510 -0.793 3.566; C -3.258 2.224 -0.616; C -1.910 2.354 -1.300; C -2.002 2.097 -2.792; O -0.996 1.474 -0.721; H -3.161 2.399 0.457; H -3.657 1.217 -0.764; H -3.974 2.942 -1.021; H -1.538 3.377 -1.144; H -1.020 2.190 -3.257; H -2.680 2.808 -3.270; H -2.375 1.087 -2.976"}}, {"species": "Hf(OH)(OiPr)3", "name": "hydroxotriisopropoxohafnium", "formula": "C9H22HfO4", "spin": "singlet", "starts_relaxed": {"by the learned potential": 48, "by DFT, until clearly higher": 2}, "in_PBE0-D3(BJ)": {"bonds_to_the_centre": [{"ligand": "OH", "count": 1, "distances_Å": {"Hf–O": 1.941}, "bond_order": 0.94, "relaxed_force_constant_N_per_m": 269, "ligand's_intrinsic_charge_e": -0.43}, {"ligand": "OiPr", "count": 3, "distances_Å": {"Hf–O": 1.914}, "bond_order": 0.99, "relaxed_force_constant_N_per_m": 371, "ligand's_intrinsic_charge_e": -0.38}], "angles_degrees": {"O–Hf–O": [108, 109, 110, 111]}, "centre's_charge_e": {"intrinsic": 1.57, "Bader": 2.69}, "dipole_moment_D": 1.27, "highest_filled_level_eV": -7.47, "orbital_gap_eV": 7.18, "zero_point_energy_kJ_per_mol": 801.5, "entropy_at_298_K_J_per_mol_K": 664, "strongest_harmonic_infrared_bands_[cm⁻¹,km/mol]": [[1051, 254], [1207, 853], [1258, 220], [3128, 183], [4028, 181]], "atoms_Å": "Hf 0.000 0.000 0.000; O 0.481 1.581 -1.018; H 0.418 2.521 -1.137; C -0.587 -0.910 3.760; C -0.925 0.422 3.116; C -2.417 0.695 3.123; O -0.442 0.455 1.806; H -0.911 -0.933 4.803; H 0.488 -1.088 3.727; H -1.088 -1.721 3.226; H -0.420 1.220 3.677; H -2.944 -0.088 2.572; H -2.805 0.719 4.144; H -2.633 1.653 2.649; C -1.946 -2.553 -2.416; C -2.476 -1.776 -1.225; C -2.873 -2.691 -0.081; O -1.518 -0.859 -0.791; H -2.702 -3.241 -2.800; H -1.659 -1.871 -3.218; H -1.067 -3.131 -2.124; H -3.362 -1.209 -1.543; H -2.008 -3.272 0.249; H -3.658 -3.385 -0.388; H -3.239 -2.107 0.765; C 1.907 -3.462 -0.683; C 2.393 -2.263 0.109; C 2.617 -2.601 1.571; O 1.477 -1.217 -0.003; H 1.741 -3.188 -1.726; H 0.963 -3.827 -0.268; H 2.635 -4.274 -0.649; H 3.345 -1.923 -0.322; H 1.687 -2.955 2.021; H 3.373 -3.382 1.679; H 2.950 -1.719 2.120"}}, {"species": "propene", "name": "propene", "formula": "C3H6", "smiles": "C=CC", "spin": "singlet"}], "run_times": ["search over shapes, conformers and spins, with the learned potential OrbMol-v2, 3 runs (9 to 45 atoms): 18 to 563 s each on 4 vCPUs (AMD EPYC).", "PBE0-D3(BJ) relaxations and vibrations, in the DFT code (45 atoms): 393 s on 32 vCPUs (AMD EPYC).", "single points in four functionals, with PBE0's charges and bond orders, in the DFT code, 2 runs (45 atoms): 132 to 160 s each on 32 vCPUs (AMD EPYC).", "PBE0-D3(BJ) relaxations and vibrations, in the DFT code (36 atoms): 629 s on 16 vCPUs (AMD EPYC).", "single points in four functionals, with PBE0's charges and bond orders, in the DFT code (36 atoms): 176 s on 16 vCPUs (AMD EPYC).", "PBE0-D3(BJ) relaxations and vibrations, in the DFT code (9 atoms): 12 s on 4 vCPUs (AMD EPYC).", "single points in four functionals, with PBE0's charges and bond orders, in the DFT code (9 atoms): 27 s on 4 vCPUs (AMD EPYC).", "PBE0 single points without and with spin–orbit coupling, in the DFT code, 3 runs (36 to 45 atoms): 14 to 22 s each on 16 vCPUs (AMD EPYC).", "PBE0 single points without and with spin–orbit coupling, in the DFT code (9 atoms): 4 s on 4 vCPUs (AMD EPYC).", "search for the saddle point, with the learned potential OrbMol-v2 (45 atoms): 1,124 s on 4 vCPUs (AMD EPYC).", "PBE0-D3(BJ) saddle search and vibrations, in the DFT code (45 atoms): 285 s on 32 vCPUs (AMD EPYC)."]}